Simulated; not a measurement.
{"formula": "Ta3Nb4Co6", "space_group": "R-3m", "property": "magnetic ordering temperature, exchange couplings and magnons", "method": {"name": "r²SCAN linear response, with a classical Monte Carlo", "program": "The DFT code and UppASD 6.0.2"}, "notes": ["The spins are turned slightly, with all the electrons free to relax, and the energy is mapped on E = −Σ J e·e over pairs of unit vectors, so a positive J favours parallel spins.", "The model leaves out anisotropy, which can hold a collinear order against a small gain.", "The Curie–Weiss temperature is much rougher than an ordering temperature, and can have the wrong sign where couplings compete.", "A coupling's neighbours are the number of such pairs that an atom of its first site has, on average.", "The values leave out spin–orbit coupling.", "The remaining notes are on the crystal's structure and ground state.", "r²SCAN puts the magnetic metals Cr, Fe and Co too low in energy beside many of their compounds, so one that has been made can seem unstable, most of all where that element is among its competing phases.", "r²SCAN can give a metal moments that are too large, or that the real one lacks, and can choose the wrong order."], "caution": "Some of these results are doubtful; see the notes after them.", "structure": {"cell": {"a": 4.945, "c": 26.369}, "sites": [["Ta", "3a", 0, 0, 0], ["Ta", "6c", 0, 0, 0.4496], ["Nb", "6c", 0, 0, 0.1656], ["Nb", "6c", 0, 0, 0.3457], ["Co", "18h", 0.1629, 0.8371, 0.7453]], "relaxed_in": "r²SCAN", "starting_structure": "a calculated one from the Open Quantum Materials Database"}, "values": {"neel_temperature_K": null, "mean_field_temperature_K": null, "curie_weiss_temperature_K": -117, "model_keeps_the_order": false, "magnon_bandwidth_meV": null, "mean_spins_with_what_they_induce_μB": {"Co": 0.93}, "chief_couplings": [{"pair": "Co–Co", "distance_Å": 2.42, "neighbours": 0.667, "spins": "parallel", "J_meV": 20.8}, {"pair": "Co–Co", "distance_Å": 2.42, "neighbours": 1.33, "spins": "opposed", "J_meV": -15.5}, {"pair": "Co–Co", "distance_Å": 2.53, "neighbours": 0.667, "spins": "parallel", "J_meV": 21.4}, {"pair": "Co–Co", "distance_Å": 2.53, "neighbours": 1.33, "spins": "opposed", "J_meV": -6.1}, {"pair": "Co–Co", "distance_Å": 4.28, "neighbours": 1.33, "spins": "parallel", "J_meV": 4.4}, {"pair": "Co–Co", "distance_Å": 4.28, "neighbours": 2.67, "spins": "opposed", "J_meV": 0.2}, {"pair": "Co–Co", "distance_Å": 4.4, "neighbours": 1.33, "spins": "parallel", "J_meV": -1.7}, {"pair": "Co–Co", "distance_Å": 4.4, "neighbours": 0.667, "spins": "opposed", "J_meV": -1.2}, {"pair": "Co–Co", "distance_Å": 4.95, "neighbours": 2.67, "spins": "parallel", "J_meV": -3.5}, {"pair": "Co–Co", "distance_Å": 4.95, "neighbours": 2, "spins": "parallel", "J_meV": -1.9}, {"pair": "Co–Co", "distance_Å": 4.95, "neighbours": 1.33, "spins": "parallel", "J_meV": -0.5}, {"pair": "Co–Co", "distance_Å": 5.07, "neighbours": 1, "spins": "opposed", "J_meV": -3.2}, {"pair": "Co–Co", "distance_Å": 5.26, "neighbours": 4, "spins": "33% opposed", "J_meV": -1.3}]}, "ground_state": {"method": "r²SCAN", "program": "dft", "energy_above_hull_meV_per_atom": 43, "magnetic_order": "antiferromagnetic"}, "notes_on_the_results": {"notes": ["In this calculation it is a metal.", "All of one atom's couplings add up to: Co +57.0 meV. In such a sum each counts as positive where it favours this order. The model fades them out between 12 and 24 Å, and each sum is of the faded ones, though the chief couplings are given whole. Couplings that aren't listed change these sums markedly. Pairs that the crystal's symmetry relates have different couplings in this order, which no Heisenberg model on a rigid lattice would give. One cause may be that the order strains the cell, so that the pairs' lengths differ from those listed by up to 0.08 Å. The couplings are therefore averaged for all but the magnons, and then add up to: Co −9.99 meV. In the model, parallel spins lie 10 meV per spin above this order, with the structure held.", "Cooled in UppASD, the model ends in a spiral or canted state, 17 meV per spin below this order. In that state the Co–Co pairs at 2.53 Å that are opposed in this order have a mean cosine of +0.71, and the Co–Co pairs at 4.95 Å that are parallel in this order have a mean cosine of −0.41.", "In a classical Monte Carlo (UppASD) the cooled state orders at 56 K, against 96 K in mean field. Since that state isn't the collinear order that was calculated, neither of its temperatures is given as a value. Couplings from small turns may not hold so far from the calculated order, so they suggest only that turning some spins would lower it. Moments this small change their size as they turn, which the model leaves out, so the temperatures may be wrong by a factor of two or more.", "The response is on a k-mesh of 500 points, with a smearing of 0.1 eV.", "A metal's distant couplings converge slowly. In our test on 142 metals of up to 16 atoms, by the force theorem, a k-mesh 1.5 times as fine, with the couplings faded out by 36 Å, changed the mean-field temperature by a median 1%. It changed those stiffnesses and magnon speeds that we would give as values by a median 3%, and one in ten by over 14%, and it reversed the order's stability against small turns in 9 of the metals.", "The remaining notes are on the crystal's structure and ground state.", "Another structure of this formula, one from OQMD in space group R-3m too but with its atoms arranged differently, lies 9 meV per atom below the crystal.", "In its magnetic order, a distortion strains the crystal by up to 1.5% and shifts atoms by up to 0.01 Å, which is averaged out in the structure that is given."]}, "run_times": {"this_property": ["r²SCAN single point (13 atoms, 100 k-points, spin-polarised, light settings): 54 s on 4 vCPUs (Intel Xeon).", "r²SCAN single point with exchange couplings (13 atoms, 500 k-points, spin-polarised): 2.0 h on 16 vCPUs (Intel Xeon).", "UppASD, classical Heisenberg Monte Carlo temperature scan with the model's ground state and spin waves (6 spins and 5,604 couplings per cell, supercells of some thousands of spins): 6.3 min on 4 vCPUs (AMD EPYC).", "Together these used 32 vCPU-hours."]}}